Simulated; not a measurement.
{"formula": "La2MnPd3As4", "space_group": "P-4m2", "property": "orbital make-up of the electronic states", "method": {"name": "r²SCAN, with Löwdin's projections of the states", "program": "our DFT code", "known_error": "In our tests on 61 crystals, our DFT code and VASP agreed within 0.05 eV on a centre and 1 point on a share nine times in ten, but another choice of orbitals often changes a share by 10 to 60% of itself, and typically moves a centre by 0.1 eV, or by 0.3 for an early metal's d and 0.7 for a metal's p."}, "notes": ["Our DFT code projects the states on free atoms' orbitals, made orthogonal by Löwdin's method, and our own script averages over energy, so counts and shares are approximate.", "A shell's centre is the mean energy of the middle 80% of its filled states, over all its element's atoms, and its marks are the means around their 10% and 90% points. Its count includes its share of the bonds, so a formally empty shell has one too.", "Energies are from the Fermi level, and states are counted down to −12 eV, or −17 for La 5d, As 4s and As 4p. A shell may have gaps between its marks, so its centre is a mean and needn't be a level. Weight in a distant band can pull a mark far out, and the centre too.", "Densities of states are of both spins, and are converged to about 5%, except beside narrow peaks and in dips. Those at the Fermi level are averaged over about 0.1 eV, so beside a steep edge they take in its tail.", "The rest of the states lies in shells that aren't named, such as most elements' outer s, or in no orbital, as between the atoms. Most metals' empty p shells aren't projected on, so their neighbours' counts and shares take in part of that weight.", "The d shell of La is wide enough to take in part of the neighbours' states, so its weight in the filled states and at the Fermi level can be too high.", "The f shell of La is empty in the free atom, so its count is mixed in from other states, and its weight in the filled states and at the Fermi level depends much on the projection.", "The remaining notes are on the crystal's structure and ground state.", "r²SCAN can give a metal moments that are too large, or that the real one lacks, and can choose the wrong order."], "values": {"filled_shells": {"La 5d": {"electrons_per_atom": 2.1, "centre_eV": -2.99, "lower_mark_eV": null, "upper_mark_eV": -0.6}, "La 4f": {"electrons_per_atom": 0.2, "centre_eV": -1.93, "lower_mark_eV": -5.1, "upper_mark_eV": -0.3}, "Mn 3d": {"electrons_per_atom": 5.5, "centre_eV": -3.25, "lower_mark_eV": -4.7, "upper_mark_eV": -1.2}, "Pd 4d": {"electrons_per_atom": 9.2, "centre_eV": -3.71, "lower_mark_eV": -5.6, "upper_mark_eV": -1.7}, "As 4s": {"electrons_per_atom": 1.6, "centre_eV": -11.58, "lower_mark_eV": -12.7, "upper_mark_eV": -5.8}, "As 4p": {"electrons_per_atom": 3.7, "centre_eV": -3.84, "lower_mark_eV": -6.1, "upper_mark_eV": -1.0}}, "states_at_the_fermi_level_per_eV_per_atom": 0.37, "mean_states_per_eV_per_atom_in_ranges_from_the_fermi_level": {"−1.5 to 0 eV": 0.47, "−0.3 to 0 eV": 0.38, "0 to 0.3 eV": 0.3, "0 to 1.5 eV": 0.5}, "shares_at_the_fermi_level_percent": {"As 4p": 34, "Pd 4d": 25, "La 5d": 16, "Mn 3d": 11, "La 4f": 5, "As 4s": 4, "the rest": 5}, "states_at_the_fermi_level_per_eV_per_atom_of_its_element": {"La 5d": 0.3, "La 4f": 0.084, "Mn 3d": 0.39, "Pd 4d": 0.31, "As 4s": 0.04, "As 4p": 0.31}}, "structure": {"cell": {"a": 4.416, "c": 10.185}, "sites": [["La", "2g", 0, 0.5, 0.2586], ["Mn", "1a", 0, 0, 0], ["Pd", "1b", 0.5, 0.5, 0], ["Pd", "2g", 0, 0.5, 0.6182], ["As", "1c", 0.5, 0.5, 0.5], ["As", "1d", 0, 0, 0.5], ["As", "2g", 0, 0.5, 0.8653]], "relaxed_in": "r²SCAN", "starting_structure": "a calculated one from the Alexandria database"}, "ground_state": {"method": "r²SCAN", "program": "our DFT code", "energy_above_hull_meV_per_atom": 34, "magnetic_order": "antiferromagnetic"}, "notes_on_the_results": {"notes": ["Part of La 5d lies far down, among the s bands, which pull its lower mark down to −8.8 eV, so that isn't given as a value.", "Within 1.5 eV of the Fermi level the density of states, per eV and atom and averaged over about 0.1 eV, is highest (0.78) at the lower end of that range. Within 1.5 eV of the Fermi level it is lowest (0.28) at +0.45 eV."]}, "run_times": {"this_property": ["Our DFT code, r²SCAN single point with density of states (20 atoms, 6×6×6 k-mesh, 11×11×11 k-mesh for the density of states, spin-polarised): 2.3 min on 16 vCPUs (AMD EPYC)."]}}